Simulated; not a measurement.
{"formula": "Be5Te3Se2", "space_group": "I-4m2", "property": "vacancy", "of": {"defect": "Te vacancy", "site": ["Te", "2c", 0, 0.5, 0.25], "charge": 0}, "method": {"name": "r²SCAN supercell, relaxed in a fixed cell", "program": "dft", "known_error": "In 25 pure metals the vacancy's energy was 0.3 eV from the measured one on average and up to 1.1 eV off, and five vacancies other than O's in compounds with a gap were 0.2 to 1.1 eV too low; no alloy or metallic compound was checked, and of magnetic compounds only two oxides, whose O vacancies were 0.3 and 0.9 eV too high."}, "notes": ["It is in a supercell of 90 atoms that repeats every 11.6 Å.", "In the compound the chemical potential of Te is at most its element's, and wherever it is lower, the vacancy costs less by as much.", "Only the neutral defect was calculated, though in a crystal with a gap a charged one may cost less.", "An element's sites are numbered in the order in which the structure lists them.", "The values leave out spin–orbit coupling.", "The remaining notes are on the crystal's structure and ground state.", "The gap in r²SCAN is typically 20 to 30% too narrow, by our tests.", "With spin–orbit coupling a gap in r²SCAN is usually too narrow, so it needn't be nearer the real one than the gap without."], "structure": {"cell": {"a": 3.871, "c": 27.197}, "sites": [["Be", "2a", 0, 0, 0], ["Be", "4e", 0, 0, 0.1968], ["Be", "4e", 0, 0, 0.4098], ["Te", "2c", 0, 0.5, 0.25], ["Te", "4f", 0, 0.5, 0.6437], ["Se", "4f", 0, 0.5, 0.0451]], "relaxed_in": "r²SCAN", "starting_structure": "a calculated one, made by putting other elements into a structure from the Materials Project or the Crystallography Open Database and relaxing it with the learned potential PET-OMat"}, "values": {"formation_energy_with_its_atom_put_in_its_element_eV": 4.47, "the_same_with_no_atom_moved_eV": 4.7, "element_as": "trigonal Te (space group P3_121)", "change_of_net_moment_muB": 0.0}, "ground_state": {"method": "r²SCAN", "program": "dft", "energy_above_hull_meV_per_atom": 34, "magnetic_order": "none"}, "notes_on_the_results": {"notes": ["Of the sites that DFT relaxed, the cheapest is Te1.", "Relaxing moves the nearest atoms: 4 Be by 0.23 Å inwards. The distances that shorten by 0.4 Å or more, to under 3.6 Å, are 2 Be–Be from 3.87 to 3.46 Å.", "The crystal's gap in r²SCAN is 2.33 eV, and the vacancy leaves no level deep in it, and no free electrons or holes. Its filled levels lie up to about 0.3 eV above the valence band, so any electrons that it frees lie there or lower.", "A learned potential (PET-OMat) gave DFT its first guesses, and found no other low minimum by pushing the atoms around this vacancy. Also relaxed: Te2, 0.05 eV higher (its largest move is Be's 0.36 Å and its highest filled level lies about 0.3 eV above the valence band)."]}, "run_times": {"this_property": ["The learned potential PET-OMat, relaxations of a supercell with a vacancy (89 atoms, 2 defect positions): 45 s on 16 vCPUs (Intel Xeon).", "r²SCAN relaxation in a fixed cell, 4 runs (9 k-points): from 29 s (89 atoms, 4 steps) to 64 s (89 atoms, 7 steps) on 16 vCPUs (AMD EPYC), summing to 2.7 min.", "r²SCAN single point, 10 runs (89 atoms, 9 k-points): from 22 s to 66 s (spin-polarised) on 16 vCPUs, summing to 7.4 min.", "r²SCAN single point (10 atoms, 81 k-points): 8 s on 4 vCPUs (AMD EPYC).", "Together these used 2.9 vCPU-hours.", "Its runs, timed or not, include those on the perfect crystal, but not any shared ones behind its element's energy."]}}